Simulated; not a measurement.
{"material": "amorphous Zr₀.₈Sr₀.₂O₁.₈ on monolayer MoS₂", "family": "amorphous insulators on monolayer channels", "design": {"channel": "MoS2", "host": "Zr", "guest": "Sr", "share": 0.2, "nitrogen": 0}, "what": "one periodic stack of amorphous Zr₀.₈Sr₀.₂O₁.₈ and monolayer MoS₂, with two interfaces", "formula": "Mo12Sr8Zr32H8O76S24", "method": "A stack is periodic, with one perfect trigonal prismatic sheet of 12 formula units between the two faces of a film of the insulator. The film was melted and quenched alone by the learned potential PET-MAD, with every mass set to 25 u, and four hydrogens on each face, which extra anions balance (two H₂O in an oxide). Restraints kept it within 21 Å, the anions apart, and each hydrogen on an anion near its face. That potential, with D3's dispersion, laid the sheet on the film and set the stack's height. Then r²SCAN+rVV10 relaxed its atoms for up to about eight steps at Γ, and r²SCAN at one other k-point lined up the sheet and the film's middle by the potentials at their atoms. The insulator's edges are medians over 6 cells of the glass alone, which PET-MAD quenched and r²SCAN relaxed. They are from PBE0 with 1/ε∞ of exact exchange, in one snapshot of PET-MAD's zero-point and 300 K vibrations. The sheet is cut from the 2H crystal, as r²SCAN+rVV10 relaxes that. Its edges are the free sheet's in HSE06, each moved as spin–orbit coupling moves r²SCAN's. The code is our DFT code, but for the crystal, the spin–orbit shifts and the glass's ε∞, which are VASP's.", "check_against_measurements": {"summary": "This method failed its check, against 20 barriers for holes by photoemission on MoS₂ and WS₂ of one or more layers. A change of insulator was 1.31 eV off (root mean square), where 0.5 was allowed and predicting no change gives 1.28. The values were 1.0 eV off, and the worst, one each of TiO₂ and ZnO, 2.5 eV. Three changes of channel on silica were 0.95 eV off, against 0.57. Six conduction edges by internal photoemission were from 0.4 eV too low to 1.4 eV too high. These figures are from before hydrogen was tethered to the anions in the melt. The channel's gap, which the barrier for electrons subtracts, is unchecked, as are the density, the permittivity and the bonds.", "properties": {}}, "caveats": ["The barriers rest on the dipoles of the film's faces, which the potential and the assumed amount of hydrogen set, and the standard errors leave that out. The potential feels no long-range field, and nothing keeps a film unpolarised. So a stack's barriers are for the film's middle, between faces whose own can differ by 2 eV. An insulator that is grown on a sheet may meet it quite differently, and its screening of the sheet's gap isn't included.", "A stack has a gap if r²SCAN gives it over 0.3 eV at its one k-point. The others are averaged in, and the mean is unsound if they are the majority.", "By our own rule, a cell is partly crystallised if its cations' strongest Bragg peak is over half a perfect crystal's. Glassy ones have 0.15 to 0.4 of it, and some lie between.", "The hybrid's gaps of these glasses can miss those of real films by about 2 eV either way. Silica's is 9.9 eV against a measured 8.9 (Afanas'ev and Stesmans, 2000).", "The quick quench leaves defects in some films, such as molecules of water, or silicon with under four anions."], "against_photoemission": "This very pair wasn't compared. In the check's ZrO₂ on monolayer MoS₂, the barrier for holes is 1.51 eV below one group's measured value. In the check's ZrO₂ on multilayer MoS₂, the barrier for holes is 0.23 eV above one group's measured value. Those two groups' measurements conflict by about 1.7 eV, once the calculated change with thickness is allowed for. This design may miss by another amount.", "this_stack": {"electron_barrier_ev": 2.695, "hole_barrier_ev": 1.044, "r2scan_gap_at_one_k_point_ev": 2.089}, "mean_of_all_stacks": {"electron_barrier_ev": 2.738, "hole_barrier_ev": 1.001, "percent_with_a_gap": 100.0}, "partly_crystallised": false, "strongest_bragg_peak_of_the_cations": 0.29, "closest_pair_across_without_hydrogen": {"atoms": "S–O", "angstrom": 2.94}, "hydrogens_on_no_anion": 0, "oxygens_with_two_or_more_hydrogens": 1, "quench_ps": 14.1, "structure_from_learned_potential": {"lattice_angstrom": [[11.0, 0.0, 0.0], [-5.5, 9.526, 0.0], [0.0, 0.0, 25.242]], "sites_fractional": [["Mo", 0.1629, 0.6694, 0.0692], ["S", 0.8317, 0.3366, 0.0069], ["S", 0.829, 0.3344, 0.1303], ["Mo", 0.3293, 0.001, 0.0691], ["S", 0.9966, 0.6697, 0.0079], ["S", 0.9959, 0.6679, 0.1312], ["Mo", 0.1624, 0.1685, 0.0701], ["S", 0.8311, 0.8351, 0.0077], ["S", 0.8281, 0.8353, 0.1307], ["Mo", 0.3305, 0.5031, 0.0694], ["S", 0.9977, 0.1688, 0.0076], ["S", 0.9939, 0.1671, 0.1306], ["Mo", 0.4972, 0.8364, 0.068], ["S", 0.1635, 0.5025, 0.0079], ["S", 0.1632, 0.5032, 0.1308], ["Mo", 0.4968, 0.3357, 0.069], ["S", 0.1608, 0.0016, 0.0089], ["S", 0.1636, 0.002, 0.1317], ["Mo", 0.6633, 0.6694, 0.0686], ["S", 0.3293, 0.3356, 0.0088], ["S", 0.3304, 0.3362, 0.1312], ["Mo", 0.8295, 0.0013, 0.0686], ["S", 0.4964, 0.6681, 0.0068], ["S", 0.4978, 0.6716, 0.1296], ["Mo", 0.665, 0.1685, 0.0677], ["S", 0.3284, 0.8351, 0.007], ["S", 0.331, 0.8357, 0.1303], ["Mo", 0.83, 0.5019, 0.0692], ["S", 0.496, 0.1688, 0.0072], ["S", 0.4991, 0.1681, 0.1288], ["Mo", 0.9954, 0.8345, 0.0701], ["S", 0.6633, 0.5021, 0.0073], ["S", 0.662, 0.5026, 0.1301], ["Mo", 0.9963, 0.3349, 0.0691], ["S", 0.6647, 0.0022, 0.0062], ["S", 0.6635, 0.0029, 0.1295], ["Zr", 0.2154, 0.2493, 0.3797], ["Zr", 0.3469, 0.9956, 0.4118], ["O", 0.2243, 0.0151, 0.4719], ["O", 0.2351, 0.9803, 0.7071], ["O", 0.7432, 0.7586, 0.8171], ["Sr", 0.9175, 0.2752, 0.7464], ["O", 0.6571, 0.7714, 0.6112], ["O", 0.1651, 0.8277, 0.389], ["Zr", 0.5553, 0.3264, 0.4003], ["Zr", 0.0752, 0.0193, 0.7035], ["Zr", 0.319, 0.7301, 0.493], ["O", 0.3337, 0.312, 0.2985], ["Zr", 0.2816, 0.4581, 0.276], ["Zr", 0.1875, 0.3063, 0.591], ["O", 0.0529, 0.0808, 0.3381], ["O", 0.7579, 0.5016, 0.2414], ["O", 0.1435, 0.5495, 0.2702], ["O", 0.9691, 0.5536, 0.3515], ["O", 0.562, 0.1489, 0.3902], ["Zr", 0.8906, 0.5348, 0.6784], ["O", 0.7498, 0.0254, 0.3362], ["O", 0.0877, 0.6994, 0.8163], ["Zr", 0.3423, 0.1428, 0.5347], ["Zr", 0.0191, 0.998, 0.4817], ["O", 0.3981, 0.7851, 0.7787], ["O", 0.5542, 0.5103, 0.7457], ["O", 0.7281, 0.175, 0.5292], ["O", 0.9256, 0.4365, 0.5125], ["O", 0.4615, 0.9321, 0.6673], ["O", 0.8787, 0.2539, 0.4241], ["Sr", 0.6858, 0.7202, 0.5218], ["O", 0.4726, 0.5337, 0.2408], ["O", 0.1952, 0.4115, 0.3539], ["O", 0.9026, 0.8569, 0.4212], ["Sr", 0.3959, 0.6786, 0.6508], ["O", 0.7398, 0.4839, 0.8137], ["Zr", 0.0771, 0.8321, 0.5806], ["O", 0.0937, 0.3048, 0.2447], ["O", 0.3909, 0.5397, 0.8469], ["O", 0.1015, 0.1976, 0.4467], ["O", 0.8878, 0.6883, 0.7258], ["O", 0.2814, 0.9843, 0.5928], ["Zr", 0.1885, 0.6017, 0.783], ["O", 0.7552, 0.3679, 0.7208], ["O", 0.9572, 0.1941, 0.5871], ["O", 0.5005, 0.233, 0.4796], ["O", 0.1424, 0.3988, 0.5259], ["Zr", 0.1898, 0.2896, 0.8282], ["O", 0.5692, 0.8391, 0.2415], ["Sr", 0.9336, 0.3033, 0.3336], ["O", 0.4178, 0.4195, 0.4087], ["O", 0.6017, 0.7831, 0.719], ["O", 0.4754, 0.6853, 0.4725], ["Sr", 0.2768, 0.9589, 0.8016], ["O", 0.1353, 0.101, 0.55], ["Zr", 0.9523, 0.2514, 0.4923], ["O", 0.2498, 0.6411, 0.4178], ["O", 0.643, 0.4551, 0.335], ["O", 0.3043, 0.6638, 0.5663], ["O", 0.0525, 0.5382, 0.7244], ["Zr", 0.3275, 0.3494, 0.7144], ["Zr", 0.5455, 0.411, 0.6144], ["O", 0.3842, 0.9046, 0.333], ["O", 0.8544, 0.0267, 0.4937], ["O", 0.7391, 0.0429, 0.7909], ["Zr", 0.583, 0.9735, 0.7366], ["O", 0.7285, 0.4495, 0.4431], ["O", 0.2958, 0.0383, 0.8932], ["Zr", 0.8581, 0.9193, 0.3542], ["O", 0.5146, 0.113, 0.7553], ["Zr", 0.1886, 0.697, 0.3366], ["O", 0.4681, 0.2002, 0.2466], ["Sr", 0.234, 0.0294, 0.2873], ["O", 0.8649, 0.3877, 0.6179], ["O", 0.1193, 0.2136, 0.7487], ["O", 0.0881, 0.7623, 0.2821], ["O", 0.7347, 0.1068, 0.6817], ["O", 0.364, 0.2737, 0.7865], ["O", 0.0094, 0.1262, 0.8487], ["O", 0.973, 0.8791, 0.6405], ["O", 0.0446, 0.6631, 0.6221], ["O", 0.0317, 0.9203, 0.7876], ["O", 0.1509, 0.4446, 0.6305], ["O", 0.4269, 0.9292, 0.4715], ["Zr", 0.5214, 0.6494, 0.7816], ["O", 0.4782, 0.2856, 0.6871], ["Zr", 0.8737, 0.9688, 0.8027], ["Zr", 0.5905, 0.3409, 0.7639], ["O", 0.5292, 0.2169, 0.5924], ["Zr", 0.0821, 0.5265, 0.5726], ["O", 0.3349, 0.1549, 0.376], ["O", 0.1042, 0.4166, 0.8186], ["O", 0.3219, 0.5233, 0.7442], ["O", 0.6012, 0.7793, 0.3762], ["O", 0.1296, 0.7145, 0.5217], ["O", 0.3727, 0.6583, 0.3219], ["O", 0.8305, 0.774, 0.3048], ["O", 0.7258, 0.5679, 0.6499], ["Zr", 0.4048, 0.0726, 0.6612], ["Zr", 0.8962, 0.6838, 0.8014], ["Zr", 0.5489, 0.4114, 0.2641], ["O", 0.8717, 0.9554, 0.7199], ["O", 0.2002, 0.1916, 0.6571], ["Zr", 0.4124, 0.6013, 0.3996], ["Zr", 0.7601, 0.7686, 0.671], ["O", 0.6723, 0.4939, 0.5491], ["O", 0.9406, 0.8091, 0.5247], ["Sr", 0.9693, 0.6522, 0.4458], ["Zr", 0.7851, 0.1826, 0.608], ["Zr", 0.705, 0.353, 0.5132], ["O", 0.2792, 0.2654, 0.8958], ["Zr", 0.8812, 0.6254, 0.2975], ["O", 0.4037, 0.4608, 0.6436], ["O", 0.3753, 0.332, 0.558], ["Sr", 0.666, 0.0273, 0.4389], ["Zr", 0.5461, 0.8697, 0.3157], ["H", 0.0951, 0.5469, 0.2382], ["H", 0.5547, 0.7503, 0.228], ["H", 0.5186, 0.1735, 0.2224], ["H", 0.0817, 0.2211, 0.2279], ["H", 0.3774, 0.3336, 0.8988], ["H", 0.4038, 0.5638, 0.8839], ["H", 0.285, 0.1232, 0.8984], ["H", 0.2761, 0.9918, 0.927]]}, "structure_after_r2scan": {"lattice_angstrom": [[11.0, 0.0, 0.0], [-5.5, 9.526, 0.0], [0.0, 0.0, 25.242]], "sites_fractional": [["Mo", 0.1394, 0.6773, 0.0687], ["S", 0.8077, 0.345, 0.0062], ["S", 0.8057, 0.343, 0.1302], ["Mo", 0.3061, 0.0103, 0.068], ["S", 0.9728, 0.6774, 0.0069], ["S", 0.9722, 0.6762, 0.1308], ["Mo", 0.1396, 0.1777, 0.0689], ["S", 0.8065, 0.8432, 0.0067], ["S", 0.8055, 0.8437, 0.1308], ["Mo", 0.3062, 0.5109, 0.0692], ["S", 0.9736, 0.1774, 0.0065], ["S", 0.9718, 0.1764, 0.1304], ["Mo", 0.4733, 0.8445, 0.0681], ["S", 0.14, 0.5107, 0.0069], ["S", 0.1386, 0.5103, 0.1306], ["Mo", 0.4725, 0.3441, 0.0683], ["S", 0.138, 0.0106, 0.0071], ["S", 0.1404, 0.0107, 0.1308], ["Mo", 0.6393, 0.677, 0.0686], ["S", 0.3056, 0.3454, 0.0076], ["S", 0.3063, 0.3437, 0.1311], ["Mo", 0.8063, 0.0102, 0.0683], ["S", 0.4725, 0.6765, 0.0066], ["S", 0.4731, 0.6786, 0.13], ["Mo", 0.6407, 0.1774, 0.0673], ["S", 0.3055, 0.843, 0.0064], ["S", 0.307, 0.8445, 0.1304], ["Mo", 0.806, 0.5102, 0.0686], ["S", 0.473, 0.178, 0.006], ["S", 0.474, 0.1765, 0.1285], ["Mo", 0.9724, 0.8433, 0.0691], ["S", 0.6394, 0.5106, 0.0065], ["S", 0.6386, 0.5098, 0.1301], ["Mo", 0.9729, 0.3435, 0.0685], ["S", 0.6404, 0.0101, 0.0058], ["S", 0.6398, 0.0115, 0.1299], ["Zr", 0.2233, 0.2531, 0.3806], ["Zr", 0.356, 0.9985, 0.4098], ["O", 0.2316, 0.0184, 0.4686], ["O", 0.2412, 0.9748, 0.7055], ["O", 0.7519, 0.7529, 0.8181], ["Sr", 0.9238, 0.2712, 0.7465], ["O", 0.6595, 0.7593, 0.6121], ["O", 0.1726, 0.8342, 0.3841], ["Zr", 0.5634, 0.3288, 0.4007], ["Zr", 0.0789, 0.0119, 0.7045], ["Zr", 0.3278, 0.7373, 0.4938], ["O", 0.3345, 0.3111, 0.2972], ["Zr", 0.2879, 0.4633, 0.2775], ["Zr", 0.1913, 0.3019, 0.5924], ["O", 0.0592, 0.084, 0.3393], ["O", 0.7606, 0.5032, 0.2396], ["O", 0.179, 0.5788, 0.2629], ["O", 0.9819, 0.5534, 0.3476], ["O", 0.57, 0.1505, 0.3903], ["Zr", 0.8984, 0.5321, 0.6775], ["O", 0.7577, 0.0274, 0.3346], ["O", 0.0947, 0.6961, 0.8167], ["Zr", 0.3497, 0.134, 0.5337], ["Zr", 0.0258, 0.9959, 0.4813], ["O", 0.4051, 0.7766, 0.7797], ["O", 0.5573, 0.5009, 0.7464], ["O", 0.7365, 0.1736, 0.5292], ["O", 0.9345, 0.4361, 0.5121], ["O", 0.4664, 0.9228, 0.6688], ["O", 0.8821, 0.2498, 0.4249], ["Sr", 0.6917, 0.7163, 0.5219], ["O", 0.4784, 0.5361, 0.2412], ["O", 0.2021, 0.4159, 0.3551], ["O", 0.91, 0.8554, 0.4205], ["Sr", 0.4022, 0.6717, 0.6506], ["O", 0.7476, 0.476, 0.813], ["Zr", 0.0819, 0.835, 0.58], ["O", 0.0898, 0.3132, 0.2491], ["O", 0.3998, 0.5296, 0.8484], ["O", 0.1098, 0.199, 0.4479], ["O", 0.8937, 0.6838, 0.7259], ["O", 0.2928, 0.9762, 0.5918], ["Zr", 0.1942, 0.5974, 0.7837], ["O", 0.7608, 0.3622, 0.7191], ["O", 0.9646, 0.1889, 0.5869], ["O", 0.5095, 0.2363, 0.4797], ["O", 0.15, 0.3958, 0.5265], ["Zr", 0.1953, 0.2826, 0.8292], ["O", 0.5808, 0.8338, 0.2407], ["Sr", 0.9329, 0.2976, 0.3352], ["O", 0.4265, 0.4241, 0.4085], ["O", 0.6075, 0.7752, 0.7201], ["O", 0.4863, 0.6951, 0.4727], ["Sr", 0.2828, 0.9572, 0.8011], ["O", 0.1382, 0.0781, 0.5517], ["Zr", 0.9598, 0.2498, 0.4926], ["O", 0.261, 0.6514, 0.4176], ["O", 0.6502, 0.4557, 0.3347], ["O", 0.3119, 0.6653, 0.5662], ["O", 0.0581, 0.5347, 0.7249], ["Zr", 0.3319, 0.341, 0.7152], ["Zr", 0.5495, 0.4034, 0.6147], ["O", 0.3958, 0.9083, 0.3312], ["O", 0.8621, 0.0255, 0.4934], ["O", 0.7503, 0.0403, 0.7901], ["Zr", 0.5905, 0.9671, 0.7369], ["O", 0.7383, 0.4504, 0.4429], ["O", 0.3052, 0.032, 0.8935], ["Zr", 0.8643, 0.9192, 0.3544], ["O", 0.5231, 0.1071, 0.7563], ["Zr", 0.1987, 0.701, 0.3345], ["O", 0.4768, 0.2016, 0.2477], ["Sr", 0.24, 0.0314, 0.2884], ["O", 0.8754, 0.385, 0.6174], ["O", 0.1231, 0.207, 0.7506], ["O", 0.0937, 0.7647, 0.2797], ["O", 0.7391, 0.1014, 0.6812], ["O", 0.3667, 0.2618, 0.7866], ["O", 0.0174, 0.1193, 0.8512], ["O", 0.9757, 0.873, 0.6408], ["O", 0.048, 0.6615, 0.6207], ["O", 0.0394, 0.9173, 0.787], ["O", 0.1588, 0.4442, 0.6298], ["O", 0.4316, 0.9376, 0.4733], ["Zr", 0.525, 0.6408, 0.7821], ["O", 0.4813, 0.2765, 0.687], ["Zr", 0.8816, 0.9633, 0.8039], ["Zr", 0.597, 0.3327, 0.7631], ["O", 0.5389, 0.2124, 0.5926], ["Zr", 0.0906, 0.528, 0.5716], ["O", 0.3443, 0.1597, 0.3754], ["O", 0.1121, 0.4123, 0.8196], ["O", 0.3264, 0.5146, 0.7454], ["O", 0.6121, 0.7849, 0.3768], ["O", 0.1369, 0.7151, 0.5205], ["O", 0.3842, 0.6605, 0.3231], ["O", 0.8383, 0.7744, 0.3049], ["O", 0.7299, 0.5593, 0.6507], ["Zr", 0.412, 0.0646, 0.6603], ["Zr", 0.9005, 0.6757, 0.8018], ["Zr", 0.5549, 0.4137, 0.2646], ["O", 0.8761, 0.9477, 0.7208], ["O", 0.1987, 0.186, 0.6583], ["Zr", 0.4216, 0.6066, 0.4007], ["Zr", 0.7651, 0.7602, 0.672], ["O", 0.6755, 0.489, 0.5495], ["O", 0.9455, 0.8037, 0.5227], ["Sr", 0.9787, 0.6542, 0.4441], ["Zr", 0.7921, 0.1799, 0.608], ["Zr", 0.7134, 0.3521, 0.5132], ["O", 0.2892, 0.2556, 0.8967], ["Zr", 0.8899, 0.6274, 0.2951], ["O", 0.4064, 0.4516, 0.6442], ["O", 0.3757, 0.3184, 0.559], ["Sr", 0.6706, 0.0234, 0.4404], ["Zr", 0.5566, 0.8714, 0.3145], ["H", 0.1111, 0.559, 0.2354], ["H", 0.5592, 0.7386, 0.2316], ["H", 0.5359, 0.1741, 0.2293], ["H", 0.0728, 0.2201, 0.2417], ["H", 0.3874, 0.3259, 0.8981], ["H", 0.4112, 0.5541, 0.8854], ["H", 0.2951, 0.1184, 0.8988], ["H", 0.2739, 0.9787, 0.9257]]}, "definitions": "The barrier for holes is the channel's valence edge less the insulator's, and that for electrons is the insulator's conduction edge less the channel's. By our own rule, the glass's valence edge passes over one filled level for every 20 anions, which in oxides usually puts it 0.2 to 0.7 eV under the highest, and with nitrogen can put it further. Its conduction edge passes over up to as many empty levels that are spread over fewer than ten atoms.", "run_times": ["r²SCAN and HSE06 on the channel in our DFT code, 2 runs (3 to 12 atoms): 8 to 30 s each on 16 vCPUs (AMD EPYC, Intel Xeon).", "melt, quench and vibrations of the glass with PET-MAD, 6 runs (98 atoms): 1,783 to 4,442 s each on 4 vCPUs (AMD EPYC).", "r²SCAN relaxation of the glass in our DFT code, 6 runs (98 atoms): 86 to 854 s each on 16 vCPUs (AMD EPYC).", "levels of the glass in our DFT code, once with HSE06 and twice with dielectric-dependent PBE0, 6 runs (98 atoms): 192 to 297 s each on 16 vCPUs (AMD EPYC, Intel Xeon).", "melt and quench of the film with PET-MAD, 16 runs (124 atoms): 1,060 to 4,736 s each on 4 vCPUs (AMD EPYC, Intel Xeon).", "relaxation of the sheet on the film with PET-MAD and D3, 16 runs (160 atoms): 455 to 1,430 s each on 4 vCPUs (AMD EPYC, Intel Xeon).", "r²SCAN+rVV10 relaxation of the stack in our DFT code, 16 runs (160 atoms): 55 to 274 s each on 16 vCPUs (AMD EPYC, Intel Xeon)."]}